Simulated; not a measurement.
{"formula": "Fe2GeO4", "space_group": "Fd-3m", "property": "relaxed structure and ground state", "method": {"name": "r²SCAN0", "program": "dft", "in_general": "The crystal is relaxed with density functional theory in a plane-wave PAW code, using r²SCAN0, a hybrid of r²SCAN with a quarter of exact exchange, with spin. DFT starts from a learned potential's guess (PET-MAD or PET-OMat) where that lies near the starting structure, and from the starting structure too where the guess goes far. A few collinear magnetic orders are tried wherever a moment survives, and the relaxation keeps the starting symmetry unless such an order lowers it. All this is at 0 K, for perfectly ordered crystals, without zero-point energy, spin–orbit coupling, a Hubbard U or long-range dispersion forces. Here r²SCAN relaxes each crystal first and searches its magnetic orders. r²SCAN0 then relaxes it again on a coarser k-mesh, and its energy is corrected to the usual mesh by the change that r²SCAN shows between the two. In HSE06, where we tested it, that leaves an error of about 2 meV per atom in an insulator, and up to 20 in a metal. Where both functionals give a crystal no moments and a gap of over 0.15 eV, and r²SCAN shows that the coarser mesh displaces its structure, that is corrected in the same way."}, "structure": {"origin_choice": 2, "cell": {"a": 8.375}, "sites": [["Fe", "16c", 0, 0, 0], ["Ge", "8b", 0.375, 0.375, 0.375], ["O", "32e", 0.2536, 0.2536, 0.2536]], "relaxed_in": "r²SCAN0", "starting_structure": "a measured one from the Crystallography Open Database", "before_relaxation": {"space_group": "Fd-3m", "origin_choice": 2, "cell": {"a": 8.413}, "sites": [["Fe", "16c", 0, 0, 0], ["Ge", "8b", 0.375, 0.375, 0.375], ["O", "32e", 0.2534, 0.2534, 0.2534]]}}, "values": {"volume_Å3_per_atom": 10.49, "density_g_per_cm3": 5.62, "formation_energy_eV_per_atom": -1.913, "band_gap_eV": 3.34, "least_direct_gap_eV": 3.34, "magnetic_order": "antiferromagnetic", "net_spin_moment_μB_per_formula_unit": 0.0, "largest_atomic_spin_moment_μB": 3.53}, "measured": ["Measured at an unlisted temperature: a = 8.413 Å (Welch et al., Mineralogical Magazine, 2001; COD 9009520). The relaxed volume is 1.4% smaller. In the measured cell, the relaxed fractional coordinates put every atom within 0.01 Å of its measured place."], "notes_on_the_results": {"notes": ["Relaxed Fe₂GeO₄: space group Fd-3m, 14 atoms in the primitive cell, 10.49 Å³ per atom, 5.62 g/cm³", "Neighbours: Fe has 6 O at 2.12 Å [FeO₆ octahedron]. Ge has 4 O at 1.76 Å [GeO₄ tetrahedron]. O has 1 Ge at 1.76 Å and 3 Fe at 2.12 Å. The shortest Fe–Fe distance is 2.96 Å, Fe–Ge 3.47 Å and Ge–Ge 3.63 Å.", "Formation energy: −1.913 eV per atom, from ferromagnetic bcc Fe (space group Im-3m), Ge (space group Fd-3m) and O₂ molecules.", "Magnetism: antiferromagnetic, with no net moment. Spins are opposed in 2/3 of the Fe–Fe pairs at 2.96 Å. The moments within atomic spheres, whose radii are about 0.4 of each atom's shortest bond and so grow with it, are Fe ±3.53 μB. r²SCAN's lowest order has no gap, so the orders were also searched in r²SCAN with a U, and its best with opposed spins was then relaxed in r²SCAN0, as were parallel spins. In r²SCAN0 it lies 3.8 meV per Fe below them. In r²SCAN itself, the best order with opposed spins lies 5.4 meV per Fe above parallel spins.", "r²SCAN had relaxed the crystal to 10.52 Å³ per atom.", "Band gap (r²SCAN0): 3.34 eV, direct. That is in the zone of the magnetic cell, which is twice as large as the crystal's primitive cell and folds its bands. On this structure r²SCAN's gap is 0.48 eV, and direct."]}, "run_times": {"this_calculation": ["r²SCAN single point, 11 runs (spin-polarised): from 11 s (14 atoms, 5×5×5 k-mesh, light settings) to 91 s (28 atoms, 64 k-points) on 4 vCPUs, summing to 8.2 min.", "r²SCAN single point, 7 runs (spin-polarised): from 11 s (14 atoms, 864 k-points) to 3.7 min (28 atoms, 338 k-points) on 16 vCPUs, summing to 13 min.", "r²SCAN relaxation, 2 runs (spin-polarised): 20 s (14 atoms, 7×7×7 k-mesh, 4 steps) and 81 s (28 atoms, 64 k-points, 5 steps) on 16 vCPUs (AMD EPYC).", "r²SCAN single point, 2 runs (light settings): 5 s (14 atoms, 5×5×5 k-mesh) and 21 s (28 atoms, 64 k-points, spin-polarised) on 4 vCPUs (Intel Xeon).", "r²SCAN relaxation (28 atoms, 338 k-points, spin-polarised, 7 steps): 71 s on 16 vCPUs (AMD EPYC).", "r²SCAN+U single point, 13 runs: from 4 s (14 atoms, 4×4×4 k-mesh, light settings) to 62 s (28 atoms, 32 k-points, spin-polarised, light settings) on 4 vCPUs (Intel Xeon), summing to 6.5 min.", "r²SCAN+U single point (28 atoms, 216 k-points, spin-polarised): 7.6 min on 16 vCPUs (Intel Xeon).", "r²SCAN+U search for the lowest filling of the orbitals, 2 runs (spin-polarised, light settings): 2.2 min (28 atoms, 8 k-points) and 7.5 min (14 atoms, 16 k-points) on 4 vCPUs (Intel Xeon).", "r²SCAN0 single point, 3 runs (28 atoms, 64 k-points, spin-polarised): 1.7 to 3.6 min each on 32 vCPUs, summing to 8.2 min.", "r²SCAN0 single point (28 atoms, 32 k-points, spin-polarised): 73 s on 16 vCPUs (Intel Xeon).", "PBEsol+U single point, 6 runs (28 atoms, spin-polarised): from 9 s (8 k-points) to 34 s (16 k-points) on 4 vCPUs (Intel Xeon), summing to 1.9 min.", "PBEsol+U search for the lowest filling of the orbitals, 3 runs (28 atoms, spin-polarised, light settings): from 50 s (8 k-points) to 7.1 min (16 k-points) on 4 vCPUs (Intel Xeon), summing to 15 min.", "r²SCAN0 single point, 3 runs (28 atoms, 64 k-points, spin-polarised): 6.0 to 7.1 min each on 32 vCPUs, summing to 20 min.", "r²SCAN0 relaxation, 3 runs (28 atoms, 64 k-points, spin-polarised, 6 steps): 4.5 to 8.4 min each on 32 vCPUs, summing to 18 min.", "r²SCAN single point with band energies, 2 runs (28 atoms, 294 k-points, spin-polarised): 79 s (bands at 17 k-points) and 2.2 min (bands at 67 k-points) on 16 vCPUs (AMD EPYC).", "r²SCAN0 single point with band energies (28 atoms, 32 k-points, bands at 4 k-points, spin-polarised): 2.0 min on 16 vCPUs (AMD EPYC).", "Together these used 35 vCPU-hours."]}}